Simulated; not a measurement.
{"formula": "SrCaLa", "space_group": "P4/nmm", "property": "electric field gradients and quadrupole couplings", "method": {"name": "r²SCAN", "program": "dft", "known_error": "In our tests on 74 crystals, none a known magnet or with a U, 83 quadrupole couplings lay typically 10% from the measured ones, but small ones can be far off, and in four salts with nearly degenerate d orbitals Fe's Mössbauer splittings were mostly 1.6 to 3 times too large."}, "notes": ["The gradients are those of the magnetic state, whose order, uneven filling of the orbitals or slight distortion can give a site a gradient or an asymmetry that the structure's symmetry forbids.", "The remaining notes are on the crystal's structure and ground state.", "r²SCAN can give a metal moments that are too large, or that the real one lacks, and can choose the wrong order."], "caution": "Some of these results are doubtful; see the notes after them.", "structure": {"origin_choice": 2, "cell": {"a": 3.977, "c": 17.357}, "sites": [["Sr", "2c", 0.25, 0.25, 0.0956], ["Ca", "2c", 0.25, 0.25, 0.7271], ["La", "2c", 0.25, 0.25, 0.4301]], "relaxed_in": "r²SCAN", "starting_structure": "a calculated one from the Alexandria database"}, "values": {"sites": null}, "ground_state": {"method": "r²SCAN", "program": "dft", "energy_above_hull_meV_per_atom": 34, "magnetic_order": "antiferromagnetic"}, "notes_on_the_results": {"notes": ["The gradients are for atoms at rest. Vzz is the tensor's principal value of largest size, in 10²¹ V/m², and η its asymmetry. C_Q is the size of eQVzz/h, for ¹³⁹La, which has spin 7/2 and Q = +206 mb (Stone, IAEA, INDC(NDS)-0833, 2021). None is given as a value, since a gradient at La didn't settle.", "The gradient at La didn't settle, since its Vzz of about +2.24 changes by 0.74 on a coarser mesh of k-points.", "Vzz at other sites: Sr −0.84 (with η = 0.90, so of unsure sign), Ca −0.57. Vzz at Sr and Ca is unsure, since it changes much with the k-points.", "At another element's site that isn't called unsure, a coarser mesh of k-points may change the gradient by up to a quarter, or by 0.04 × 10²¹ V/m² where it is small.", "The remaining notes are on the crystal's structure and ground state.", "In its magnetic order, a distortion strains the crystal by up to 0.2%, which is averaged out in the structure that is given."]}, "run_times": {"this_property": ["r²SCAN single point with electric field gradients, 2 runs (12 atoms, spin-polarised): 3.2 min (180 k-points) and 15 min (360 k-points) on 16 vCPUs (AMD EPYC)."]}}